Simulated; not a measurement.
{"formula": "NpBr3", "space_group": "Cmcm", "property": "electronic permittivity and Born charges", "method": {"name": "HSE06 perturbation theory, with the ions held, on the structure from r²SCAN+rVV10, in its magnetic order and averaged over that order's domains", "program": "dft", "known_error": "In our tests of HSE06 on 15 magnetic insulators, beside four in which it gave no value or didn't finish, the electronic permittivity was typically 6% from the measured one, and no crystal's mean error was much over 10%, except in two compounds of Eu, whose values were 20 and 51% too high, but no tested crystal was made of layers or chains."}, "notes": ["The indices and the reflectance, at normal incidence, hold well below the gap and above the vibrations, and the polarisability is by Clausius and Mossotti's relation. A single permittivity is a mean over directions, and the single index and the reflectance follow from the mean electronic permittivity. The principal indices are listed lowest first, and the birefringence is their spread.", "Tensors have x along a and y in the plane of a and b, and a Born tensor is that of the atom at its site's listed position, with a row for each direction of the field. An element's sites are numbered in the structure's order.", "The structure's stability wasn't tested in HSE06.", "The values leave out spin–orbit coupling.", "The remaining notes are on the crystal's structure and ground state.", "A partly filled 5f shell has several states in r²SCAN, and a calculation can end in one that is up to 0.1 eV per atom above the lowest, with another gap and another ranking of the magnetic orders.", "The ground state's moments on neptunium are the spins alone, without the orbital moments that spin–orbit coupling brings. The real moments on neptunium, and their order, may be quite different, or they may vanish.", "r²SCAN puts the filled 5f levels of neptunium too high and the empty ones too low, so the real gap may be much wider than r²SCAN's, as it was by 1.5 to 2 eV in our tests of three dioxides.", "With spin–orbit coupling a gap in r²SCAN+rVV10 is usually too narrow, so it needn't be nearer the real one than the gap without.", "r²SCAN+rVV10 can choose the wrong magnetic order, or give one to a crystal that really has none."], "caution": "Some of these results are doubtful; see the notes after them.", "values": {"electronic_permittivity": 4.54, "refractive_index": 2.13, "principal_refractive_indices": [1.928, 2.161, 2.286], "birefringence": 0.358, "reflectance_below_the_gap": 0.13, "electronic_polarisability_Å3_per_formula_unit": 15.4, "electronic_permittivity_tensor": [[5.23, 0, 0], [0, 3.72, 0], [0, 0, 4.67]], "born_charges_e": [{"site": "Np", "mean": 3.94, "tensor": [[5.05, 0, 0], [0, 2.62, 0], [0, 0, 4.15]]}, {"site": "Br1", "mean": -1.36, "tensor": [[-2.1, 0, 0], [0, -1.32, 0], [0, 0, -0.66]]}, {"site": "Br2", "mean": -1.29, "tensor": [[-1.47, 0, 0], [0, -0.65, -0.11], [0, -0.06, -1.74]]}]}, "structure": {"cell": {"a": 4.128, "b": 12.625, "c": 9.15}, "sites": [["Np", "4c", 0, 0.2415, 0.25], ["Br", "4c", 0, 0.5786, 0.25], ["Br", "8f", 0, 0.1449, 0.565]], "relaxed_in": "r²SCAN+rVV10", "starting_structure": "a calculated one from the Materials Project"}, "ground_state": {"method": "r²SCAN+rVV10", "program": "dft", "energy_above_hull_meV_per_atom": 8, "magnetic_order": "antiferromagnetic"}, "notes_on_the_results": {"notes": ["The field's k-mesh was a little too coarse. So HSE06's response is corrected by half of the change that PBEsol+U shows from that mesh to a converged one, since HSE06's electronic permittivity changed by about that share in our tests. Uncorrected, the mean electronic permittivity is 4.54.", "Light that passes straight through the layers has indices of 2.161 and 2.286, which differ by 0.124.", "The remaining notes are on the crystal's structure and ground state.", "The crystal lies 8 meV per atom above another structure of this formula, a measured one (COD 1536873) in space group P6_3/m.", "In its magnetic order, a distortion shifts atoms by up to 0.02 Å, which is averaged out in the structure that is given."]}, "run_times": {"this_property": ["HSE06 single point (16 atoms, 12 k-points, spin-polarised): 8.0 min on 16 vCPUs (Intel Xeon).", "HSE06 DFPT permittivity and Born charges with their ground state (16 atoms, 12 k-points, spin-polarised): 2.2 h on 32 vCPUs (Intel Xeon).", "PBEsol+U single point, 4 runs (16 atoms, spin-polarised): from 24 s (15 k-points, light settings) to 94 s (24 k-points) on 4 vCPUs, summing to 3.1 min.", "PBEsol+U single point, 2 runs (16 atoms, spin-polarised): 34 s (80 k-points) and 64 s (24 k-points) on 16 vCPUs.", "PBEsol+U search for the lowest filling of the orbitals, 2 runs (16 atoms, 12 k-points, spin-polarised, light settings): 22 s to 5.5 min each on 4 vCPUs.", "PBEsol+U single point with band energies, 2 runs (16 atoms, 80 k-points, spin-polarised): 50 s (bands at 18 k-points) and 58 s (bands at 47 k-points) on 16 vCPUs (Intel Xeon).", "PBEsol+U DFPT permittivity and Born charges with their ground state, 2 runs (16 atoms, spin-polarised): 2.8 min (12 k-points) and 5.9 min (40 k-points, 160-point k-mesh for the field's response in a reduced basis) on 16 vCPUs (Intel Xeon).", "Together these used 77 vCPU-hours."]}}